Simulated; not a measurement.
{"formula": "SrZrGe2O7", "space_group": "C2", "property": "quasiparticle band gap", "method": {"name": "G₀W₀ from r²SCAN, without phonons or spin–orbit coupling, but for the values that name the coupling", "program": "dft", "known_error": "In our tests on 47 oxides of early transition metals, G₀W₀ from r²SCAN was nearly always too wide: by 0.3 eV on average against ten band gaps, and by 1.2 against 37 edges of absorption. With Ti, V or Cr that is probably partly because our basis is incomplete."}, "notes": ["For the gap with spin–orbit coupling, each band edge is moved as the coupling moves it in r²SCAN.", "Excitons absorb light below this gap: by some tens of meV in a covalent semiconductor, by up to several tenths of an eV in an oxide, and by 1 to 4 eV where molecular ions or separate groups, such as NO₂⁻ or VO₄³⁻, hold them.", "The DFT code gives the quasiparticle levels, and our own scripts extrapolate them in plane waves and k-points and interpolate them onto a denser mesh of k-points."], "values": {"band_gap_eV": 6.63, "gap_type": "direct", "valence_top_at": "Γ", "conduction_bottom_at": "Γ", "least_direct_gap_eV": 6.63, "numerical_error_eV": 0.08, "quasiparticle_weight_at_valence_top": 0.78, "quasiparticle_weight_at_conduction_bottom": 0.84, "gap_between_the_same_states_in_r²SCAN_eV": 4.67, "gap_between_the_same_states_with_bare_exchange_eV": 14.5, "band_gap_with_spin_orbit_eV": 6.63, "least_direct_gap_with_spin_orbit_eV": 6.63}, "structure": {"cell": {"a": 7.211, "b": 8.888, "c": 4.859, "beta": 100.09}, "sites": [["Sr", "2a", 0, 0, 0], ["Zr", "2a", 0, 0.5952, 0], ["Ge", "4c", 0.2166, 0.2725, 0.4275], ["O", "2b", 0, 0.1961, 0.5], ["O", "4c", 0.1225, 0.7788, 0.2642], ["O", "4c", 0.1776, 0.4395, 0.2353], ["O", "4c", 0.2182, 0.6301, 0.7848]], "relaxed_in": "r²SCAN", "starting_structure": "a calculated one from the Open Quantum Materials Database"}, "ground_state": {"method": "r²SCAN", "program": "dft", "energy_above_hull_meV_per_atom": 12, "band_gap_eV": 4.67, "magnetic_order": "none"}, "notes_on_the_results": {"notes": ["On 36 k-points, with the screening and the empty bands cut off at 100 eV, G₀W₀'s gap is an unconverged 6.22 eV. Extrapolating the mesh, from 16 and 36 points, changes that by −0.01 eV. Extrapolating the basis, by runs with harder PAW files and cutoffs of up to 260 eV on a coarser mesh, and by a remainder that is fitted to higher cutoffs in small cells, changes it by +0.41 eV. The numerical error is about ±0.08 eV, mostly from the basis.", "Spin–orbit coupling changes r²SCAN's gap by under 0.02 eV."]}, "run_times": {"this_property": ["G₀W₀@r²SCAN quasiparticle energies with their ground state, 6 runs (11 atoms): from 7 s (3 k-points, 394 bands, 100 eV screening cutoff) to 69 s (3 k-points, 1,505 bands, 260 eV screening cutoff) on 4 vCPUs (AMD EPYC), summing to 3.2 min.", "r²SCAN single point with band energies (11 atoms, 64 k-points, bands at 16 k-points): 10 s on 4 vCPUs (AMD EPYC).", "r²SCAN+SOC single point with band energies (11 atoms, 64 k-points, with a search for the band edges over many further k-points): 13 s on 16 vCPUs (AMD EPYC).", "Together these used 17 vCPU-minutes."]}}